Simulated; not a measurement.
{"formula": "CaCr2Se4", "space_group": "P2/m", "property": "magnetic ground state among collinear orders", "method": {"name": "r²SCAN", "program": "dft", "known_error": "On insulators without a U in our tests, it told rightly whether a magnet has a net moment or is an antiferromagnet in 124 of 135, missed measured ordered moments by 0.4 μB on average, and gave an order to 9 of 22 that really have none. Its competing phases and elements may have used any of our builds. Put on one zero, their energies agreed within 0.13 meV per atom in nine of ten, but about one magnetic run in fifty ended in another state."}, "notes": ["The moments are spins alone, and a site's is that within a sphere whose radius is about 0.4 of its atom's shortest bond.", "A label such as Cr1 counts that element's sites, in the structure's order."], "caution": "Some of these results are doubtful; see the notes after them.", "structure": {"cell": {"a": 6.394, "b": 3.782, "c": 6.95, "beta": 107.52}, "sites": [["Ca", "1a", 0, 0, 0], ["Cr", "1f", 0, 0.5, 0.5], ["Cr", "1g", 0.5, 0, 0.5], ["Se", "2m", 0.2363, 0, 0.7071], ["Se", "2n", 0.2689, 0.5, 0.2911]], "relaxed_in": "r²SCAN", "starting_structure": "a calculated one, made by putting other elements into a structure from the Materials Project or the Crystallography Open Database and relaxing it with the learned potential PET-OMat"}, "values": {"magnetic_order": "ferromagnetic", "kind_of_order_is_decided_in_this_method": false, "net_moment_μB_per_formula_unit": 6.0, "magnetisation_T": 0.44, "site_moments_μB": {"Cr1": 2.97, "Cr2": 2.93, "Se1": -0.09, "Se2": -0.09}, "list_of_orders": [{"order": "parallel spins", "energy_meV_per_magnetic_atom": 0}, {"order": "spins opposed in none of the Cr1–Cr2 pairs at 3.71 Å, none of the Cr2–Cr2 pairs at 3.78 Å and all of the Cr1–Cr1 pairs at 6.95 Å", "energy_meV_per_magnetic_atom": 0.2}, {"order": "spins opposed in half of the Cr1–Cr2 pairs at 3.71 Å, none of the Cr2–Cr2 pairs at 3.78 Å and all of the Cr1–Cr1 pairs at 6.95 Å", "energy_meV_per_magnetic_atom": 13.6}, {"order": "spins opposed in all of the Cr1–Cr2 pairs at 3.71 Å, none of the Cr2–Cr2 pairs at 3.78 Å and all of the Cr1–Cr1 pairs at 6.95 Å", "energy_meV_per_magnetic_atom": 42}]}, "ground_state": {"method": "r²SCAN", "program": "dft", "energy_above_hull_meV_per_atom": 32}, "notes_on_the_results": {"notes": ["By their coarse meshes of k-points, the list's energies can be several meV off.", "The magnetic order is undecided, since the lowest states are too close to rank with confidence. One of them has opposed spins and no net moment, and the values are for another.", "This is the lowest state found from 14 collinear starts. The list's distances and energies, per Cr, are from rougher runs with fewer k-points, on the structure relaxed from parallel spins. With the full k-points, and relaxed only where that promised a gain, the best other state lies 0.1 meV per Cr higher. The gap depends on the order: in r²SCAN and on the same k-points, another state, with opposed spins and no net moment, has a gap that is 0.22 eV wider. The list leaves out further states, from +13.7 up.", "Without a U, the gap in r²SCAN of a compound with moments on an open d shell can be several times too narrow."]}}